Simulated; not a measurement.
{"formula": "La3TiO6", "space_group": "Cmc2_1", "property": "a calculation that gave no result", "of": {"calculation": "magnetocrystalline anisotropy", "settings": {"functional": "r2SCAN", "self-consistent": false}}, "method": {"name": "magnetocrystalline anisotropy, for the crystal as relaxed in r²SCAN+U (U = 1.4 eV on Ti)", "program": "dft"}, "notes": ["The remaining notes are on the crystal's structure and ground state.", "r²SCAN+U can choose the wrong magnetic order, or give one to a crystal that really has none.", "A U can give moments to a compound with one d electron that really has none, as it does the metal SrVO₃, and VO₂, whose ions really pair."], "caution": "The crystal's structure or ground state is in some doubt; see the notes after the results.", "structure": {"cell": {"a": 9.491, "b": 11.822, "c": 5.757}, "sites": [["La", "4a", 0, 0.1045, 0], ["La", "8b", 0.1947, 0.3925, 0.0385], ["Ti", "4a", 0, 0.308, 0.5735], ["O", "4a", 0, 0.2818, 0.2435], ["O", "4a", 0, 0.4488, 0.7486], ["O", "8b", 0.1579, 0.2435, 0.7395], ["O", "8b", 0.1586, 0.0115, 0.2719]], "relaxed_in": "r²SCAN+U (U = 1.4 eV on Ti)", "starting_structure": "a calculated one from the Alexandria database"}, "ground_state": {"method": "r²SCAN+U", "program": "dft", "energy_above_hull_meV_per_atom": 75, "magnetic_order": "ferromagnetic", "kind_of_order_is_decided_in_this_method": false}, "notes_on_the_results": {"notes": ["The anisotropy is not settled, since the spins' response to spin–orbit coupling could not be solved in second variation. Self-consistent runs, which don't need that response, weren't made.", "The remaining notes are on the crystal's structure and ground state.", "The magnetic order is undecided, since the lowest states are too close to rank with confidence.", "The gap depends on the order: in r²SCAN+U and on the same k-points, another state, with opposed spins and no net moment, has a gap that is 0.06 eV wider."]}, "run_times": {"this_calculation": ["r²SCAN single point with force-theorem magnetic anisotropy, stopped by an error (20 atoms, 54 k-points, spin-polarised): 61 s on 16 vCPUs (AMD EPYC).", "r²SCAN single point (20 atoms, 54 k-points, spin-polarised): 90 s on 4 vCPUs (AMD EPYC).", "pymatgen, Ewald sums of magnetic dipoles: 1 s on 4 vCPUs (AMD EPYC).", "Together these used 22 vCPU-minutes."]}}